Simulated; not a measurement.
{"formula": "HfTiN", "space_group": "Cmmm", "property": "relaxed structure and formation energy", "method": {"name": "r²SCAN", "program": "dft", "known_error": "On compounds other than oxides and halides in our tests, it missed measured formation enthalpies by 0.06 eV per atom and volumes by 1.6% on average. Its competing phases and elements may have used any of our builds. Put on one zero, their energies agreed within 0.13 meV per atom in nine of ten, but about one magnetic run in fifty ended in another state."}, "notes": ["A learned potential took the relaxation's first steps, and DFT finished it. No distortion of lower symmetry was looked for, except any that an order of spins or orbitals brings, so the crystal may be unstable against one.", "The values with spin–orbit coupling rest on a further run, with no atom moved. All the others leave it out.", "The hull is built from a list of measured and predicted phases of these elements, in the same method. Most of those were relaxed by a learned potential and then loosely by DFT, which in a few left the potential's cell as it was.", "In our tests the cohesive energies of 22 transition metals missed by 0.4 eV per atom on average, and a compound carries its elements' errors in proportion.", "The states at the Fermi level are averaged over about 0.1 eV.", "A label such as N1 counts that element's sites, in the structure's order.", "The formation energy is relative to hcp Hf, ω-Ti (lower in r²SCAN than its usual form) and N₂ molecules.", "Our list of phases has no other structure of this formula, so none was compared."], "structure": {"cell": {"a": 7.005, "b": 7.522, "c": 3.144}, "sites": [["Hf", "4i", 0, 0.2916, 0], ["Ti", "4h", 0.1986, 0, 0.5], ["N", "2a", 0, 0, 0], ["N", "2c", 0.5, 0, 0.5]], "relaxed_in": "r²SCAN", "before_relaxation": {"source": "a calculated one from the Open Quantum Materials Database", "space_group": "Cmmm", "cell": {"a": 7.028, "b": 7.507, "c": 3.149}, "sites": [["Hf", "4i", 0, 0.2914, 0], ["Ti", "4h", 0.199, 0, 0.5], ["N", "2a", 0, 0, 0], ["N", "2c", 0.5, 0, 0.5]]}}, "values": {"formation_energy_eV_per_atom": -1.394, "energy_above_hull_meV_per_atom": 19, "cohesive_energy_eV_per_atom": 6.67, "band_gap_eV": 0.0, "states_at_fermi_level_per_eV_per_atom": 0.42, "unenhanced_sommerfeld_coefficient_mJ_per_K2_per_mol_of_atoms": 0.99, "density_g_per_cm3": 9.64, "volume_Å3_per_atom": 13.81, "magnetic_order": "none", "formation_energy_with_spin_orbit_eV_per_atom": -1.394, "band_gap_with_spin_orbit_eV": 0.0, "states_at_fermi_level_with_spin_orbit_per_eV_per_atom": 0.42, "dimensions_of_bonding": 3, "is_polar": false, "nearest_neighbours_Å": {"Ti–N": 2.1, "Hf–N": 2.19}, "neighbours": {"Hf": "3 N (1 at 2.19 and 2 at 2.22 Å), 8 Ti (4 at 3.04 and 4 at 3.06 Å) and 5 Hf (1 at 3.13, 2 at 3.14 and 2 at 3.56 Å)", "Ti": "3 N (2 at 2.10 and 1 at 2.11 Å), 3 Ti (1 at 2.78 and 2 at 3.14 Å) and 8 Hf (4 at 3.04 and 4 at 3.06 Å)", "N1": "4 Ti at 2.10 Å and 2 Hf at 2.19 Å [NTi₄Hf₂ octahedron, angles 83 to 97°]", "N2": "2 Ti at 2.11 Å and 4 Hf at 2.22 Å [NTi₂Hf₄ octahedron]"}, "lowest_mixture_of_other_formulas": [{"formula": "HfTi2N2", "space_group": "Immm", "share_of_atoms": 0.417, "formation_energy_eV_per_atom": -1.675, "structure_is_from": "Alexandria"}, {"formula": "Hf3N", "space_group": "P6_322", "share_of_atoms": 0.333, "formation_energy_eV_per_atom": -1.051, "structure_is_from": "Alexandria"}, {"formula": "Ti2N", "space_group": "P4_2/mnm", "share_of_atoms": 0.25, "formation_energy_eV_per_atom": -1.458, "structure_is_from": "the Materials Project"}], "energy_above_that_mixture_meV_per_atom": 19}, "notes_on_the_results": {"notes": ["Through its 3 N, Hf shares an edge with 1 Hf, and corners with 5 Hf (Hf–N–Hf 90 to 180°) and 8 Ti. Through its 3 N, Ti shares an edge with 1 Ti, and corners with 8 Hf and 5 Ti (Ti–N–Ti 97 to 180°).", "The relaxed crystal is itself among the listed phases, one from OQMD.", "No lower state came from starting with parallel or opposed spins."]}, "run_times": {"relaxation_and_ground_state": ["The learned potential PET-MAD, first guess at the structure, which DFT may not use (6 atoms): 11 s on 4 vCPUs (Intel Xeon).", "r²SCAN single point, 13 runs: from 5 s (6 atoms, 432 k-points, light settings) to 42 s (6 atoms, 400 k-points, spin-polarised, light settings) on 4 vCPUs, summing to 3.8 min.", "r²SCAN relaxation (6 atoms, 432 k-points, 6 steps): 18 s on 4 vCPUs (Intel Xeon Platinum 8259CL).", "r²SCAN single point with band energies (6 atoms, 576 k-points, bands at 443 k-points): 10 s on 4 vCPUs (AMD EPYC 9R45).", "r²SCAN single point with density of states (6 atoms, 216 k-points, 1,728-point k-mesh for the density of states): 16 s on 4 vCPUs (Intel Xeon Platinum 8488C).", "r²SCAN+SOC single point with density of states (6 atoms, 216 k-points, 1,728-point k-mesh for the density of states): 67 s on 4 vCPUs (Intel Xeon Platinum 8259CL).", "Together these used 23 vCPU-minutes."]}}